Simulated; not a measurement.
{"material": "amorphous Sn₁₅As₁₃Ge₇Se₆₅", "family": "selector and phase-change alloys", "design": {"base": "Se", "second": "Sn", "second_percent": 15, "third": "Ge", "third_percent": 7, "fourth": "As", "fourth_percent": 13}, "nominal_atomic_percent": {"As": 13.0, "Ge": 7.0, "Se": 65.0, "Sn": 15.0}, "method": "One cell of this glass, which learned potentials quenched from the melt and DFT then relaxed. One cell's values scatter about the glass's. The melts were cooled under a load, which was chosen to bring six trial glasses near their measured densities. So fast a quench leaves more disorder than a real glass has, and the composition may really crystallise or unmix. VASP then calculated the cells in r²SCAN+rVV10 at one k-point, without spin. A cell counts as relaxed if no force is over 0.15 eV/Å. A learned potential proposes how the ions follow a strain or a field, and directions in which it slides are pinned. That can leave one cell's modulus a fifth too high. The moduli are Voigt's averages, an upper bound. Neighbours are counted within 0.4 Å of the sum of their covalent radii but not across four-membered rings, and their means are over the atoms. The mean bond length averages each kind of bond's median. The formation energy is from the elements' crystals and molecules, whose runs had their own cutoff and k-meshes, with no correction. The electrons' responses are plain r²SCAN's. The spectrum is of independent electrons on a finer mesh, with the empty bands raised by HSE06's shift. Tauc's line is fitted where α is 100,000 to 400,000 per cm. The index is at 1550 nm, from that spectrum alone. The index leaves out the defects' absorption, below the Tauc gap or under 0.25 eV in r²SCAN. A nearly gapless cell's index can be a fifth from the others'.", "check_against_measurements": {"summary": "Against measurements on chalcogenide films and glasses, this method's mean error, and its root-mean-square error in a change, were: density 3% low and 4% (32 cases, and 1 with no value); Young's modulus 14% low and 20% (32 cases); index 7% high and 11% (18 cases); dielectric constant κ 4% high and 24% (8 cases, and 2 with no value); Tauc gap 22% low and 29% (27 cases). Over amorphous materials of all sorts, they were 1% high and 2% for 50 bond lengths, and 1% high and 13% for 53 coordination numbers. Between like materials the Tauc gap did no better than predicting no change. There were too few cases to judge dielectric constant κ. No formation energy or thermal conductivity was compared.", "properties": {"density": {"bar": "met", "least_change_taken_as_resolved": "10%"}, "Young's modulus": {"bar": "missed, with an error in a change of 20%, against a bar of 13% and 44% for predicting no change", "least_change_taken_as_resolved": "22%"}, "refractive index": {"bar": "missed, with an error in a change of 11%, against a bar of 3.5% and 22% for predicting no change", "least_change_taken_as_resolved": "13%"}, "mean bond length": {"bar": "missed, with an error in a change of 2.7% among films, against a bar of 2% and 22% for predicting no change", "least_change_taken_as_resolved": "4%"}, "mean coordination number": {"bar": "missed, with an error in a change of 13% (15% among films), against a bar of 10% and 69% for predicting no change", "least_change_taken_as_resolved": "17%"}}, "failed": {"Tauc gap, between like materials": "an error in a change of 29%, against a bar of 9% and 24% for predicting no change"}}, "atoms_in_the_cell": {"As": 12, "Ge": 7, "Se": 64, "Sn": 15}, "density_g_per_cm3": 4.83, "youngs_modulus_gpa": 21.42, "mean_coordination": 2.633, "mean_bond_length_angstrom": 2.516, "formation_energy_ev_per_atom": -0.178, "static_dielectric_constant": 17.147, "refractive_index": 3.082, "tauc_gap_ev": 0.944, "bulk_modulus_gpa": 15.22, "shear_modulus_gpa": 8.463, "electronic_dielectric_constant": 8.819, "hse06_gap_between_levels_at_gamma_ev": 0.974, "failures": [], "structure_from_the_learned_potential": {"cubic_cell_side_angstrom": 14.079, "positions_angstrom": {"As": [[5.032, 0.178, 4.46], [4.711, 9.67, 2.159], [5.285, 11.427, 11.806], [11.952, 13.33, 1.57], [8.676, 4.157, 10.251], [8.395, 0.621, 3.231], [2.677, 1.714, 13.401], [6.57, 2.68, 8.016], [11.101, 9.786, 13.229], [9.943, 7.27, 10.83], [10.672, 1.061, 11.176], [1.656, 12.442, 0.416]], "Ge": [[0.952, 4.791, 0.181], [11.99, 5.455, 4.841], [8.931, 12.855, 6.381], [13.996, 13.78, 11.72], [2.937, 12.773, 6.768], [6.717, 6.967, 2.972], [2.526, 2.156, 5.535]], "Se": [[3.474, 0.918, 7.413], [7.804, 3.003, 3.045], [0.283, 1.191, 13.603], [8.526, 3.288, 13.269], [10.955, 5.09, 10.466], [13.737, 11.038, 9.438], [3.752, 4.157, 5.049], [1.849, 9.404, 4.831], [12.798, 9.092, 10.303], [9.27, 11.387, 4.591], [2.747, 9.036, 11.623], [3.64, 13.846, 0.408], [11.745, 13.066, 11.809], [5.647, 9.508, 10.384], [9.78, 10.107, 1.135], [4.34, 7.25, 2.624], [8.022, 6.459, 1.098], [4.275, 12.011, 4.915], [9.038, 0.451, 9.501], [5.647, 3.2, 2.119], [11.079, 7.299, 3.725], [7.448, 9.14, 3.581], [8.962, 8.571, 7.702], [8.292, 0.939, 5.623], [0.307, 5.926, 4.29], [11.016, 3.455, 4.23], [12.51, 9.328, 6.602], [9.194, 10.939, 10.918], [0.606, 12.725, 6.264], [1.683, 7.467, 7.778], [5.773, 9.267, 0.049], [0.217, 0.675, 9.589], [6.341, 13.558, 2.599], [1.411, 11.995, 12.097], [11.095, 1.439, 1.055], [9.735, 12.452, 0.992], [12.377, 2.06, 9.705], [10.809, 7.407, 13.085], [12.841, 4.851, 1.034], [7.621, 11.932, 12.386], [8.383, 4.269, 7.858], [12.145, 5.56, 7.226], [13.254, 9.583, 0.288], [4.829, 8.32, 6.743], [3.24, 11.17, 8.394], [1.544, 7.047, 0.571], [2.265, 3.996, 8.656], [7.771, 6.25, 11.117], [4.858, 13.381, 10.416], [10.97, 12.752, 7.57], [12.009, 13.953, 3.911], [2.45, 3.262, 1.203], [0.254, 2.608, 5.899], [5.851, 2.93, 10.321], [12.9, 10.684, 3.082], [2.399, 10.205, 1.219], [7.272, 5.701, 4.918], [0.688, 4.139, 11.949], [2.87, 0.929, 3.546], [6.931, 12.314, 7.556], [14.073, 6.204, 10.962], [4.684, 5.344, 12.567], [7.848, 1.056, 13.433], [5.397, 6.73, 8.378]], "Sn": [[0.581, 5.129, 6.873], [13.381, 8.448, 4.347], [0.304, 8.491, 12.333], [2.751, 6.425, 10.032], [4.594, 4.407, 7.435], [7.618, 10.332, 8.969], [6.538, 4.612, 0.176], [0.977, 10.123, 7.336], [1.395, 11.843, 3.659], [3.884, 7.581, 13.545], [7.223, 8.067, 5.904], [6.954, 0.63, 11.038], [11.724, 11.612, 5.31], [13.06, 2.448, 2.871], [12.09, 3.234, 13.0]]}}, "structure_relaxed_by_dft": {"cubic_cell_side_angstrom": 14.151, "positions_angstrom": {"As": [[4.984, 0.26, 4.532], [4.794, 9.809, 2.066], [5.32, 11.512, 11.759], [11.989, 13.438, 1.586], [8.841, 4.097, 10.223], [8.386, 0.625, 3.2], [2.677, 1.663, 13.532], [6.662, 2.662, 8.054], [11.207, 9.807, 13.25], [10.066, 7.221, 10.83], [10.812, 1.026, 11.227], [1.664, 12.452, 0.358]], "Ge": [[0.912, 4.739, 0.19], [11.83, 5.638, 4.809], [9.053, 12.931, 6.358], [0.015, 13.845, 11.76], [2.931, 12.877, 6.863], [6.777, 7.063, 2.913], [2.389, 2.196, 5.679]], "Se": [[3.41, 0.952, 7.525], [7.881, 3.054, 2.999], [0.286, 1.119, 13.704], [8.553, 3.32, 13.266], [11.14, 5.099, 10.443], [13.746, 11.029, 9.469], [3.74, 4.127, 5.207], [1.887, 9.396, 4.849], [12.842, 9.107, 10.372], [9.412, 11.416, 4.609], [2.728, 9.097, 11.769], [3.644, 13.861, 0.503], [11.909, 13.132, 11.863], [5.665, 9.622, 10.337], [9.932, 10.161, 1.133], [4.36, 7.389, 2.499], [8.055, 6.496, 1.037], [4.324, 12.129, 5.032], [9.188, 0.369, 9.558], [5.711, 3.245, 2.096], [11.233, 7.444, 3.393], [7.448, 9.27, 3.526], [8.938, 8.606, 7.664], [8.289, 0.921, 5.594], [0.138, 5.921, 4.644], [11.044, 3.508, 4.306], [12.564, 9.375, 6.582], [9.192, 10.867, 11.011], [0.593, 12.683, 6.334], [1.622, 7.548, 7.891], [5.83, 9.331, 14.114], [0.26, 0.692, 9.621], [6.251, 13.766, 2.592], [1.521, 12.052, 12.094], [11.13, 1.487, 1.147], [9.821, 12.494, 0.931], [12.543, 2.097, 9.828], [10.952, 7.401, 13.077], [12.923, 4.831, 1.121], [7.675, 12.02, 12.387], [8.544, 4.185, 7.82], [11.5, 6.054, 7.1], [13.39, 9.687, 0.162], [4.738, 8.292, 6.767], [3.214, 11.265, 8.488], [1.481, 7.008, 0.498], [2.666, 3.902, 9.097], [7.905, 6.168, 11.161], [4.977, 13.515, 10.415], [11.106, 12.906, 7.527], [11.885, 14.049, 3.936], [2.48, 3.272, 1.225], [0.108, 2.482, 6.0], [6.1, 2.932, 10.404], [13.049, 10.754, 3.094], [2.396, 10.27, 1.242], [7.277, 5.826, 4.891], [0.651, 4.043, 12.044], [2.811, 0.955, 3.674], [7.057, 12.463, 7.601], [0.131, 6.097, 10.962], [4.67, 5.435, 12.54], [7.887, 1.094, 13.519], [5.477, 6.729, 8.376]], "Sn": [[14.122, 5.24, 7.382], [13.475, 8.463, 4.346], [0.309, 8.411, 12.358], [2.868, 6.45, 10.043], [4.639, 4.354, 7.577], [7.679, 10.419, 8.956], [6.535, 4.653, 0.092], [0.999, 10.109, 7.4], [1.444, 11.851, 3.724], [3.887, 7.622, 13.645], [7.147, 8.199, 5.881], [7.12, 0.597, 11.093], [11.901, 11.678, 5.312], [13.187, 2.402, 3.156], [12.089, 3.212, 13.207]]}}, "run_times": ["melt and quench on a learned NEP in LAMMPS, and an anneal on PET-MAD-S 1.6, 6 runs (98 to 102 atoms): 732 to 770 s each on 4 vCPUs (Intel Xeon).", "r²SCAN+rVV10 relaxation in VASP, 6 runs (98 to 102 atoms): 496 to 1,951 s each on 16 vCPUs (AMD EPYC, Intel Xeon).", "r²SCAN response to a field in VASP, 4 runs (98 to 102 atoms): 1,419 to 1,893 s each on 16 vCPUs (AMD EPYC, Intel Xeon).", "r²SCAN+rVV10 force constants in VASP, 4 runs (98 to 102 atoms): 407 to 621 s each on 16 vCPUs (AMD EPYC, Intel Xeon).", "r²SCAN+rVV10 elastic constants in VASP, 6 runs (98 to 102 atoms): 607 to 1,223 s each on 16 vCPUs (AMD EPYC, Intel Xeon).", "HSE06 levels in VASP, 4 runs (98 to 102 atoms): 157 to 455 s each on 16 vCPUs (AMD EPYC, Intel Xeon).", "r²SCAN optical spectrum in VASP, 4 runs (98 to 102 atoms): 497 to 1,010 s each on 16 vCPUs (AMD EPYC)."]}